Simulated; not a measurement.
{"formula": "La3Zn2Sn2", "space_group": "Immm", "property": "magnetic moments under pressure", "method": {"name": "r²SCAN, from cells of slightly less and more volume with the shape and atoms relaxed, at 0 K", "program": "dft", "known_error": "In our tests of r²SCAN on three strongly magnetic metals, the net moment's fall with pressure was within 12% of the measured one in two of them, but three times too small in YFe₂, and in 29 crystals whose d ln m/d ln V was 1 or more, another meta-GGA found no magnetic order in half, and typically differed by a factor of two in the rest."}, "notes": ["The values leave out spin–orbit coupling."], "caution": "The crystal's structure or ground state is in some doubt; see the notes after the results.", "values": {"log_moment_slope_with_log_volume": -1.61, "hydrostatic_bulk_modulus_GPa": 57.9}, "structure": {"cell": {"a": 4.47, "b": 4.595, "c": 19.527}, "sites": [["La", "2a", 0, 0, 0], ["La", "4j", 0.5, 0, 0.184], ["Zn", "4i", 0, 0, 0.4387], ["Sn", "4j", 0.5, 0, 0.3605]], "relaxed_in": "r²SCAN", "starting_structure": "a calculated one from the Alexandria database"}, "ground_state": {"method": "r²SCAN", "program": "dft", "energy_above_hull_meV_per_atom": 8, "magnetic_order": "antiferromagnetic"}, "notes_on_the_results": {"notes": ["With 2% less and more volume (steps of 0.02 in ln V), and the shape and atoms relaxed, in the same magnetic order, the pressure changes by +1.20 and −1.11 GPa, which is a bulk modulus of 57.9 GPa. Each 1% of volume changes a by 0.29%, b by 0.43% and c by 0.28%.", "The integral of the spin density's size, which is 0.24 μB per atom, changes by +3.02% when squeezed and by −3.43% when stretched, so d ln m/d ln V is −1.61.", "The remaining notes are on the crystal's structure and ground state.", "Only some starts reach its moments, and DFT often gives such a metal moments that the real one lacks, so this one's may not be real."]}, "run_times": {"this_property": ["r²SCAN relaxation in a fixed cell, 6 runs (14 atoms, 224 k-points, spin-polarised): from 28 s (1 step) to 78 s (4 steps) on 16 vCPUs (AMD EPYC), summing to 5.9 min."]}}